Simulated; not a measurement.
{"formula": "YPd", "space_group": "Cmcm", "property": "core-level binding energy in X-ray photoemission", "of": {"line": "Y 3d5/2"}, "method": {"name": "HSE06 without the valence electrons' spin–orbit coupling, with a core electron lifted to the Fermi level on one atom in a supercell of 24 atoms, and the valence electrons relaxed (ΔSCF)", "program": "dft", "known_error": "In our tests without moments, this calculation in HSE06 put 15 measured lines of elements past Ti too low by 0.4 to 2.8 eV, so only differences between one element's crystals should be set against measurements."}, "notes": ["The energies are the calculation's own, with no measured line to set their scale. In the supercell, the DFT code's search for a lower state of the electrons was off. Satellites, vibrations and surfaces are left out."], "structure": {"cell": {"a": 3.726, "b": 10.484, "c": 4.568}, "sites": [["Y", "4c", 0, 0.1371, 0.25], ["Pd", "4c", 0, 0.4146, 0.25]], "relaxed_in": "r²SCAN", "starting_structure": "a calculated one from the Materials Project"}, "values": {"binding_energy_from_the_fermi_level_eV": 155.29, "counted_from": "the Fermi level"}, "ground_state": {"method": "r²SCAN", "program": "dft", "energy_above_hull_meV_per_atom": 0, "magnetic_order": "none"}, "notes_on_the_results": {"notes": ["The same calculation in plain r²SCAN gives 156.56 eV. Part of that difference is the core's own, and alike in all of the element's crystals."]}, "run_times": {"this_property": ["HSE06 single point (4 atoms, 270 k-points): 61 s on 16 vCPUs (AMD EPYC).", "HSE06 ΔSCF core-level binding energy from a ground state and a spin-polarised core-hole run (24 atoms, 45 k-points): 12 min on 32 vCPUs (AMD EPYC).", "r²SCAN single point (4 atoms, 270 k-points): 3 s on 4 vCPUs (AMD EPYC).", "r²SCAN ΔSCF core-level binding energy from a ground state and a spin-polarised core-hole run (24 atoms, 45 k-points): 76 s on 16 vCPUs (AMD EPYC).", "Together these used 6.8 vCPU-hours."]}}